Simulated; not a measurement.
{"material": "Al(001) on ZrSi₂(001) (C49 structure)", "family": "metal films on silicides and a germanide", "design": {"metal": "Al(001)", "substrate": "ZrSi2(001)"}, "interface": "Al(001) on ZrSi₂(001) (C49 structure)", "metal_structure": "fcc", "model": "A clean film on a clean face, at 0 K. It is strained to a common cell with at least six of its atoms to a layer, and never to a smaller one or a multiple of that, even where the two lattices match, so it usually meets the face at many different sites. The work of adhesion is the work to part them, or twice the metal's surface energy if that is less. The contact angle follows from it by the Young–Dupré equation.", "method": "r²SCAN+rVV10 with PAW at 450 eV, in the DFT code. The learned potential PET-MAD searched for the face's reconstruction and the film's placing, and DFT relaxed the lowest that it found, with the ceramic's lower half held and the film's outer layers rigid. There is no dipole correction. Each material's crystal and surface energy, and an insulator's band edges, were calculated once beforehand, and aren't among this design's timed runs.", "check_against_measurements": {"summary": "No measurement of wetting was found for these crystals, so the values are unchecked. On insulating oxides and halides, the same method's changes were 0.73 J/m² off, against 0.84 for predicting none.", "properties": {}}, "known_limit": "The work to part is the strained film's, while the metal's surface energy is the unstrained one. The contact angle, the cap on the work of adhesion and any interface energy therefore mix the two, and may be biased where the strain changes the film's area by over 5%, as it does in this cell. The size of that bias wasn't calculated.", "work_of_adhesion_J_per_m2": 2.22, "work_to_part_J_per_m2": 2.22, "work_to_part_before_sides_relax_J_per_m2": 2.42, "work_to_part_by_PET_MAD_J_per_m2": 2.13, "given_back_as_sides_relax_J_per_m2": {"film": 0.11, "ceramic": 0.09}, "contact_angle_degrees": 31, "metal_surface_energy_J_per_m2": 1.2, "ceramic_surface_energy_mean_of_both_faces_J_per_m2": 1.75, "first_layer_above_highest_ceramic_atom_angstrom": 1.79, "first_layer_to_nearest_ceramic_atom": {"Al–Zr": {"least_angstrom": 2.81, "mean_angstrom": 3.1, "film_atoms": 13, "film_atoms_near_the_least": 9, "near_means_within_angstrom": 0.35}, "Al–Si": {"least_angstrom": 2.52, "mean_angstrom": 2.63, "film_atoms": 13, "film_atoms_near_the_least": 13, "near_means_within_angstrom": 0.35}}, "in_the_top_angstrom_of_a_cell_of_the_bare_face": "2 Si and 1 Zr", "area_angstrom2": 109.1, "film_principal_strains": [0.0506, 0.0041], "angle_as_laid_between_film_shortest_in_plane_bond_and_face_shortest_repeat_degrees": 35.3, "k_mesh": [3, 2, 1], "crystals": ["ZrSi₂ is indexed in Cmcm, with a = 3.685 Å, b = 14.809 Å, c = 3.661 Å, as DFT relaxed it. It started from the Crystallography Open Database's entry 1532424, which PET-MAD relaxed first."], "structure_relaxed_by_PET_MAD": {"cell_angstrom": [[-8.52, -3.576, 0.0], [4.961, -10.727, 0.0], [0.0, 0.0, 28.338]], "elements": ["Zr", "Zr", "Zr", "Zr", "Si", "Si", "Si", "Si", "Si", "Si", "Si", "Si", "Zr", "Zr", "Zr", "Zr", "Si", "Si", "Si", "Si", "Si", "Si", "Si", "Si", "Zr", "Zr", "Zr", "Zr", "Si", "Si", "Si", "Si", "Si", "Si", "Si", "Si", "Zr", "Zr", "Zr", "Zr", "Si", "Si", "Si", "Si", "Si", "Si", "Si", "Si", "Zr", "Zr", "Zr", "Zr", "Si", "Si", "Si", "Si", "Si", "Si", "Si", "Si", "Zr", "Zr", "Zr", "Zr", "Si", "Si", "Si", "Si", "Si", "Si", "Si", "Si", "Al", "Al", "Al", "Al", "Al", "Al", "Al", "Al", "Al", "Al", "Al", "Al", "Al", "Al", "Al", "Al", "Al", "Al", "Al", "Al", "Al", "Al", "Al", "Al", "Al", "Al", "Al", "Al", "Al", "Al", "Al", "Al", "Al", "Al", "Al", "Al", "Al", "Al", "Al", "Al", "Al", "Al", "Al", "Al", "Al", "Al", "Al", "Al", "Al", "Al", "Al", "Al"], "positions_angstrom": [[-4.159, -10.356, 5.695], [-3.269, -6.781, 5.695], [-2.379, -3.205, 5.695], [3.472, -10.356, 5.695], [-0.818, -5.492, 5.5], [0.072, -1.917, 5.5], [-2.597, -12.644, 5.5], [-1.707, -9.068, 5.5], [-5.762, -8.059, 5.736], [-4.872, -4.483, 5.736], [0.978, -11.634, 5.736], [1.868, -8.059, 5.736], [0.578, -3.941, 7.399], [-7.052, -3.941, 7.399], [-1.202, -11.092, 7.399], [-0.312, -7.516, 7.399], [-2.962, -8.755, 7.464], [-2.073, -5.18, 7.464], [-1.183, -1.604, 7.464], [-3.852, -12.33, 7.464], [2.254, -6.256, 7.385], [-5.376, -6.256, 7.385], [-4.486, -2.681, 7.385], [1.364, -9.832, 7.385], [-4.187, -10.349, 9.293], [-3.298, -6.773, 9.293], [-2.408, -3.198, 9.293], [3.443, -10.349, 9.293], [-0.587, -5.549, 9.293], [0.302, -1.974, 9.293], [-2.366, -12.7, 9.293], [-1.477, -9.125, 9.293], [-5.813, -8.046, 9.293], [-4.923, -4.47, 9.293], [0.928, -11.622, 9.293], [1.818, -8.046, 9.293], [0.618, -3.951, 11.109], [-6.997, -3.949, 11.101], [-1.145, -11.102, 11.122], [-0.27, -7.533, 11.126], [-2.991, -8.76, 11.145], [-2.12, -5.179, 11.141], [-1.24, -1.577, 11.128], [-3.886, -12.312, 11.133], [2.256, -6.265, 11.107], [-5.36, -6.263, 11.106], [-4.46, -2.68, 11.112], [1.374, -9.832, 11.114], [-4.185, -10.353, 12.998], [-3.291, -6.815, 13.002], [-2.389, -3.199, 12.989], [3.443, -10.307, 12.99], [-0.634, -5.539, 12.963], [0.254, -1.932, 12.925], [-2.375, -12.7, 12.94], [-1.511, -9.139, 12.99], [-5.844, -8.06, 12.982], [-4.891, -4.494, 12.938], [0.957, -11.62, 12.982], [1.803, -8.011, 13.013], [0.498, -3.863, 14.7], [-6.96, -3.982, 14.652], [-1.109, -11.183, 14.754], [-0.337, -7.5, 14.771], [-2.815, -8.948, 15.046], [-2.033, -5.248, 14.985], [-1.103, -1.483, 14.915], [-3.682, -12.344, 14.911], [2.159, -6.182, 14.78], [-5.427, -6.297, 14.705], [-4.428, -2.726, 14.823], [1.322, -9.772, 14.836], [-9.256, -12.981, 16.981], [-6.917, -11.28, 16.891], [-4.766, -9.255, 16.796], [-11.029, -10.704, 16.837], [-7.48, -15.23, 16.813], [-5.202, -13.594, 16.531], [-2.878, -11.282, 17.063], [-5.73, -17.472, 16.538], [-3.278, -15.636, 17.054], [-9.67, -17.057, 17.024], [-8.72, -8.986, 16.992], [-1.496, -17.791, 17.019], [-7.95, -19.272, 16.691], [-11.205, -12.846, 18.914], [-8.976, -10.98, 18.887], [-6.701, -9.118, 18.906], [-4.44, -7.127, 18.81], [-9.368, -15.096, 18.934], [-7.146, -13.224, 18.851], [-4.956, -11.294, 18.81], [-7.57, -17.313, 18.791], [-5.395, -15.407, 18.765], [-3.187, -13.442, 18.882], [-5.811, -19.464, 18.826], [-3.612, -17.604, 18.898], [-1.252, -15.685, 18.909], [-9.186, -13.046, 20.843], [-6.946, -11.121, 20.843], [-4.707, -9.196, 20.843], [-10.986, -10.846, 20.843], [-7.386, -15.247, 20.843], [-5.146, -13.322, 20.843], [-2.906, -11.396, 20.843], [-5.586, -17.447, 20.843], [-3.346, -15.522, 20.843], [-9.626, -17.172, 20.843], [-8.747, -8.921, 20.843], [-1.546, -17.722, 20.843], [-7.826, -19.372, 20.843], [-11.206, -12.909, 22.838], [-8.966, -10.984, 22.838], [-6.727, -9.058, 22.838], [-4.487, -7.133, 22.838], [-9.406, -15.109, 22.838], [-7.166, -13.184, 22.838], [-4.926, -11.259, 22.838], [-7.606, -17.31, 22.838], [-5.366, -15.384, 22.838], [-3.126, -13.459, 22.838], [-5.806, -19.51, 22.838], [-3.566, -17.585, 22.838], [-1.326, -15.659, 22.838]]}, "structure_relaxed_by_DFT": {"cell_angstrom": [[-8.52, -3.576, 0.0], [4.961, -10.727, 0.0], [0.0, 0.0, 28.338]], "elements": ["Zr", "Zr", "Zr", "Zr", "Si", "Si", "Si", "Si", "Si", "Si", "Si", "Si", "Zr", "Zr", "Zr", "Zr", "Si", "Si", "Si", "Si", "Si", "Si", "Si", "Si", "Zr", "Zr", "Zr", "Zr", "Si", "Si", "Si", "Si", "Si", "Si", "Si", "Si", "Zr", "Zr", "Zr", "Zr", "Si", "Si", "Si", "Si", "Si", "Si", "Si", "Si", "Zr", "Zr", "Zr", "Zr", "Si", "Si", "Si", "Si", "Si", "Si", "Si", "Si", "Zr", "Zr", "Zr", "Zr", "Si", "Si", "Si", "Si", "Si", "Si", "Si", "Si", "Al", "Al", "Al", "Al", "Al", "Al", "Al", "Al", "Al", "Al", "Al", "Al", "Al", "Al", "Al", "Al", "Al", "Al", "Al", "Al", "Al", "Al", "Al", "Al", "Al", "Al", "Al", "Al", "Al", "Al", "Al", "Al", "Al", "Al", "Al", "Al", "Al", "Al", "Al", "Al", "Al", "Al", "Al", "Al", "Al", "Al", "Al", "Al", "Al", "Al", "Al", "Al"], "positions_angstrom": [[-4.159, -10.356, 5.695], [-3.269, -6.781, 5.695], [-2.379, -3.205, 5.695], [3.472, -10.356, 5.695], [-0.818, -5.492, 5.5], [0.072, -1.917, 5.5], [-2.597, -12.644, 5.5], [-1.707, -9.068, 5.5], [-5.762, -8.059, 5.736], [-4.872, -4.483, 5.736], [0.978, -11.634, 5.736], [1.868, -8.059, 5.736], [0.578, -3.941, 7.399], [-7.052, -3.941, 7.399], [-1.202, -11.092, 7.399], [-0.312, -7.516, 7.399], [-2.962, -8.755, 7.464], [-2.073, -5.18, 7.464], [-1.183, -1.604, 7.464], [-3.852, -12.33, 7.464], [2.254, -6.256, 7.385], [-5.376, -6.256, 7.385], [-4.486, -2.681, 7.385], [1.364, -9.832, 7.385], [-4.187, -10.349, 9.293], [-3.298, -6.773, 9.293], [-2.408, -3.198, 9.293], [3.443, -10.349, 9.293], [-0.587, -5.549, 9.293], [0.302, -1.974, 9.293], [-2.366, -12.7, 9.293], [-1.477, -9.125, 9.293], [-5.813, -8.046, 9.293], [-4.923, -4.47, 9.293], [0.928, -11.622, 9.293], [1.818, -8.046, 9.293], [0.61, -3.953, 11.115], [-7.005, -3.951, 11.111], [-1.155, -11.101, 11.129], [-0.278, -7.528, 11.13], [-2.978, -8.755, 11.13], [-2.114, -5.177, 11.126], [-1.237, -1.584, 11.113], [-3.878, -12.313, 11.117], [2.254, -6.263, 11.098], [-5.364, -6.263, 11.102], [-4.47, -2.682, 11.108], [1.369, -9.832, 11.109], [-4.167, -10.35, 12.982], [-3.268, -6.811, 12.99], [-2.374, -3.203, 12.983], [3.461, -10.319, 12.986], [-0.654, -5.529, 12.954], [0.242, -1.94, 12.911], [-2.403, -12.703, 12.93], [-1.522, -9.132, 12.975], [-5.822, -8.058, 12.969], [-4.888, -4.493, 12.943], [0.962, -11.626, 12.973], [1.82, -8.02, 12.994], [0.534, -3.873, 14.652], [-6.978, -3.981, 14.614], [-1.117, -11.182, 14.694], [-0.313, -7.495, 14.707], [-2.792, -8.923, 15.03], [-2.017, -5.25, 14.991], [-1.093, -1.528, 14.891], [-3.692, -12.312, 14.892], [2.175, -6.199, 14.743], [-5.424, -6.281, 14.664], [-4.448, -2.74, 14.796], [1.308, -9.797, 14.778], [-9.232, -12.983, 16.926], [-6.911, -11.27, 16.86], [-4.745, -9.248, 16.748], [-10.963, -10.73, 16.832], [-7.509, -15.232, 16.793], [-5.196, -13.646, 16.411], [-2.849, -11.278, 17.032], [-5.72, -17.48, 16.5], [-3.278, -15.652, 17.013], [-9.677, -17.056, 16.987], [-8.691, -9.0, 16.939], [-1.489, -17.777, 16.989], [-7.932, -19.282, 16.655], [-11.176, -12.835, 18.853], [-8.958, -10.981, 18.846], [-6.713, -9.114, 18.842], [-4.437, -7.121, 18.759], [-9.375, -15.098, 18.895], [-7.163, -13.218, 18.785], [-4.949, -11.297, 18.766], [-7.592, -17.321, 18.743], [-5.404, -15.42, 18.717], [-3.185, -13.448, 18.815], [-5.794, -19.462, 18.772], [-3.624, -17.611, 18.821], [-1.261, -15.686, 18.848], [-9.186, -13.052, 20.782], [-6.946, -11.127, 20.782], [-4.706, -9.201, 20.782], [-10.986, -10.852, 20.782], [-7.385, -15.252, 20.782], [-5.146, -13.327, 20.782], [-2.906, -11.402, 20.782], [-5.585, -17.453, 20.782], [-3.345, -15.527, 20.782], [-9.625, -17.178, 20.782], [-8.746, -8.926, 20.782], [-1.545, -17.728, 20.782], [-7.825, -19.378, 20.782], [-11.206, -12.914, 22.776], [-8.966, -10.989, 22.776], [-6.726, -9.064, 22.776], [-4.486, -7.139, 22.776], [-9.406, -15.115, 22.776], [-7.166, -13.19, 22.776], [-4.926, -11.264, 22.776], [-7.605, -17.315, 22.776], [-5.366, -15.39, 22.776], [-3.126, -13.464, 22.776], [-5.805, -19.515, 22.776], [-3.565, -17.59, 22.776], [-1.325, -15.665, 22.776]]}, "run_times": ["search of a film's placings with PET-MAD (124 atoms): 65 s on 16 vCPUs (Intel Xeon).", "r²SCAN+rVV10 relaxation of a slab, 5 runs (52 to 124 atoms): 42 to 248 s each on 16 vCPUs (AMD EPYC, Intel Xeon)."]}